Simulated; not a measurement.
{"formula": "MnGe2Te2F2", "space_group": "P-4m2", "property": "phonon spectrum", "method": {"name": "harmonic phonons by finite displacements in r²SCAN", "program": "Our DFT code for the forces and phonopy 4.13 for the interpolation, with our own scripts for the force constants and sums", "known_error": "In our tests of r²SCAN, 11 of 136 crystals with a measured structure had an imaginary mode, and in 7 crystals whose lowest mode was at 20i to 73i cm⁻¹, VASP's lay within 9 cm⁻¹ of it."}, "notes": ["The force constants are from frozen waves at 6 distinct wavevectors, on a superlattice that is at least 7 Å across.", "The LO–TO splitting is from Born charges and ε∞ found by perturbation theory in our DFT code with PBEsol+U, on the crystal as relaxed in PBEsol+U, with a U of 3.9 eV on Mn, so the longitudinal modes and the highest frequency are less sure than the rest.", "The optical frequencies at Γ are without the shift of the longitudinal modes.", "The zone's boundary is listed only where a wave doubles the cell.", "The dispersion's lines are in the reciprocal axes of the conventional cell, and run from Γ up to the wave that doubles the primitive cell. A point with * is interpolated, which is least sure for the lowest branches, and can make a real mode imaginary. At ζ = 0 the longitudinal modes have their shift for that direction. On a superlattice under 10 Å across, a low mode with * can be off by half or more, as one was in our test of HfVGe.", "A negative frequency is an imaginary one.", "The values leave out spin–orbit coupling.", "The remaining notes are on the crystal's structure and ground state.", "r²SCAN can choose the wrong magnetic order, or give one to a crystal that really has none."], "caution": "Some of these results are doubtful; see the notes after them.", "values": {"has_imaginary_modes": true, "most_imaginary_frequency_cm-1": -164, "most_imaginary_at": "Γ", "highest_frequency_cm-1": 347, "optical_frequencies_at_gamma_cm-1": [-164, -164, -133, -133, 46, 54, 54, 89, 89, 118, 162, 162, 166, 174, 185, 207, 207, 266], "highest_longitudinal_frequency_at_gamma_cm-1": 329, "frequencies_at_zone_boundary_cm-1": {"Z": [-162, -162, -134, -134, 29, 29, 37, 37, 67, 67, 91, 91, 134, 162, 162, 174, 179, 206, 206, 235, 347], "R": [-145, -128, -117, -102, 37, 46, 52, 57, 75, 82, 100, 115, 152, 153, 160, 162, 165, 181, 201, 209, 217], "X": [-145, -127, -123, -104, 29, 43, 52, 57, 83, 85, 94, 115, 153, 153, 163, 164, 165, 178, 190, 208, 223], "M": [-135, -128, -90, -90, 23, 23, 58, 58, 68, 88, 95, 122, 139, 146, 158, 166, 166, 184, 206, 206, 209], "A": [-131, -126, -95, -95, 23, 23, 62, 63, 63, 88, 97, 123, 137, 144, 160, 167, 167, 184, 203, 203, 209]}, "dispersion_cm-1": {"(ζ, 0, 0)": {"ζ = 0": [-164, -142, -133, 0, 0, 0, 46, 46, 54, 86, 89, 111, 118, 161, 166, 174, 184, 185, 207, 207, 266], "ζ = 1/8*": [-161, -140, -132, -19, 17, 25, 46, 55, 63, 75, 90, 94, 116, 160, 162, 177, 185, 198, 203, 203, 256], "ζ = 1/4*": [-155, -130, -130, -67, -45, 30, 56, 57, 71, 78, 93, 108, 114, 153, 163, 177, 183, 193, 194, 211, 236], "ζ = 3/8*": [-148, -128, -120, -98, -47, 39, 58, 64, 73, 90, 95, 114, 129, 155, 164, 171, 176, 181, 191, 212, 224], "ζ = 1/2": [-145, -127, -123, -104, 29, 43, 52, 57, 83, 85, 94, 115, 153, 153, 163, 164, 165, 178, 190, 208, 223]}, "(ζ, ζ, 0)": {"ζ = 0": [-164, -142, -133, 0, 0, 0, 46, 46, 54, 86, 89, 111, 118, 161, 166, 174, 184, 185, 207, 207, 266], "ζ = 1/8*": [-162, -139, -126, -38, 29, 43, 47, 59, 67, 68, 86, 94, 116, 151, 173, 174, 186, 194, 202, 204, 248], "ζ = 1/4*": [-151, -140, -78, -68, -68, 56, 63, 65, 69, 82, 83, 112, 124, 151, 162, 168, 171, 183, 202, 211, 222], "ζ = 3/8*": [-137, -134, -88, -83, 17, 41, 57, 57, 73, 86, 95, 119, 136, 146, 157, 166, 168, 182, 204, 207, 212], "ζ = 1/2": [-135, -128, -90, -90, 23, 23, 58, 58, 68, 88, 95, 122, 139, 146, 158, 166, 166, 184, 206, 206, 209]}, "(0, 0, ζ)": {"ζ = 0": [-164, -164, -133, -133, 0, 0, 0, 54, 54, 89, 89, 111, 118, 161, 161, 174, 180, 207, 207, 235, 329], "ζ = 1/8*": [-164, -164, -133, -133, 8, 8, 18, 52, 52, 89, 89, 104, 123, 162, 162, 174, 179, 207, 207, 235, 332], "ζ = 1/4*": [-163, -163, -134, -134, 16, 16, 35, 48, 48, 90, 90, 94, 128, 162, 162, 174, 179, 207, 207, 235, 338], "ζ = 3/8*": [-163, -163, -134, -134, 24, 24, 42, 42, 52, 81, 91, 91, 132, 162, 162, 174, 179, 207, 207, 235, 345], "ζ = 1/2": [-162, -162, -134, -134, 29, 29, 37, 37, 67, 67, 91, 91, 134, 162, 162, 174, 179, 206, 206, 235, 347]}}, "density_of_states": {"bin_width_cm-1": 20, "percent_of_modes": [1, 3, 10, 9, 9, 5, 3, 7, 11, 8, 10, 2, 0, 0, 0, 0, 0, 0], "percent_imaginary": 21.6}, "mean_frequency_cm-1": null, "zero_point_energy_meV_per_atom": null, "vibrational_entropy_J_per_K_mol_atoms": null, "isochoric_heat_capacity_J_per_K_mol_atoms": null}, "structure": {"cell": {"a": 3.936, "c": 9.434}, "sites": [["Mn", "1a", 0, 0, 0], ["Ge", "2g", 0, 0.5, 0.3561], ["Te", "2g", 0, 0.5, 0.8032], ["F", "1c", 0.5, 0.5, 0.5], ["F", "1d", 0, 0, 0.5]], "relaxed_in": "r²SCAN", "starting_structure": "a calculated one from the Open Quantum Materials Database"}, "ground_state": {"method": "r²SCAN", "program": "our DFT code", "energy_above_hull_meV_per_atom": 435, "magnetic_order": "antiferromagnetic"}, "notes_on_the_results": {"notes": ["There are imaginary modes at 6 of the 6 wavevectors that were calculated. The lowest calculated mode is 164i cm⁻¹ at Γ. It has 59% of its kinetic energy on Ge and 33% on F, and moves the atoms mostly perpendicular to c. F moves furthest. So the crystal would distort at 0 K, unless zero-point motion prevents it. Heat can make such a structure stable, which harmonic phonons can't show.", "The sums over the modes don't count as values, since they need every mode to be real. With every imaginary mode, which is 21.6% of all, taken as a real one of the same size, the sums over the zone give a mean frequency of 125 cm⁻¹, a zero-point energy of 23.2 meV per atom, and at 298 K an entropy of 41.4 and a heat capacity of 24.1 J/(K·mol of atoms).", "The forces are those of its calculated antiferromagnetic order at 0 K.", "The remaining notes are on the crystal's structure and ground state.", "Without a U, the gap in r²SCAN of a compound with moments on an open d shell can be several times too narrow."]}, "run_times": {"this_property": ["Our DFT code, r²SCAN single point, 36 runs (spin-polarised): from 19 s (14 atoms, 256 k-points) to 2.8 min (28 atoms, 128 k-points) on 16 vCPUs (AMD EPYC), summing to 48 min.", "Our DFT code, PBEsol+U single point, 5 runs (14 atoms, spin-polarised): from 8 s (25 k-points, light settings) to 29 s (200 k-points) on 4 vCPUs (AMD EPYC), summing to 74 s.", "Our DFT code, PBEsol+U search for the lowest filling of the orbitals, 2 runs (14 atoms, 9 k-points, spin-polarised, light settings): 7 s each on 4 vCPUs (AMD EPYC).", "Our DFT code, PBEsol+U relaxation (14 atoms, 64 k-points, spin-polarised, 7 steps): 30 s on 4 vCPUs (AMD EPYC).", "Our DFT code, PBEsol+U relaxation (14 atoms, 147 k-points, spin-polarised, 2 steps): 9 s on 16 vCPUs (AMD EPYC).", "Our DFT code, PBEsol+U single point with band energies (14 atoms, 147 k-points, bands at 60 k-points, spin-polarised): 20 s on 16 vCPUs (AMD EPYC).", "Our DFT code, PBEsol+U single point with band energies (14 atoms, 147 k-points, bands at 18 k-points, spin-polarised): 27 s on 4 vCPUs (AMD EPYC).", "Our DFT code, PBEsol+U DFPT permittivity and Born charges with their ground state (14 atoms, 72 k-points, further k-points of its own for the field's response, spin-polarised): 53 s on 16 vCPUs (AMD EPYC).", "phonopy, phonon spectrum and thermal properties from given force constants (7 atoms): 2 s on 4 vCPUs (Intel Xeon).", "phonopy, phonon density of states from given force constants (7 atoms): 1 s on 4 vCPUs (Intel Xeon).", "phonopy, phonon dispersion from given force constants (7 atoms): 2 s on 4 vCPUs (Intel Xeon).", "Together these used 13 vCPU-hours."]}}